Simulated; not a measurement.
{"formula": "FeP", "space_group": "Pnma", "property": "magnetic moments under pressure", "method": {"name": "r²SCAN, from cells of slightly less and more volume with the shape and atoms relaxed, at 0 K", "program": "dft", "known_error": "In our tests of r²SCAN on three strongly magnetic metals, the net moment's fall with pressure was within 12% of the measured one in two of them, but three times too small in YFe₂, and in 29 crystals whose d ln m/d ln V was 1 or more, another meta-GGA found no magnetic order in half, and typically differed by a factor of two in the rest."}, "notes": ["The remaining notes are on the crystal's structure and ground state.", "r²SCAN can give a metal moments that are too large, or that the real one lacks, and can choose the wrong order."], "values": {"log_moment_slope_with_log_volume": 3.67, "hydrostatic_bulk_modulus_GPa": 166}, "measured": ["The measured bulk modulus is 205 GPa (quoted by Eich et al., Acta Crystallographica Section B: Structural Science, Crystal Engineering and Materials, 2021).", "Crystals usually soften as they warm, so a modulus that is measured at room temperature tends to lie below the true one at 0 K.", "Measured: bulk modulus 205 GPa (MnP-type orthorhombic, high-pressure diffraction)."], "structure": {"cell": {"a": 5.164, "b": 3.058, "c": 5.742}, "sites": [["Fe", "4c", 0.0002, 0.25, 0.2022], ["P", "4c", 0.1924, 0.25, 0.5681]], "relaxed_in": "r²SCAN", "starting_structure": "a calculated one from the Materials Project"}, "ground_state": {"method": "r²SCAN", "program": "dft", "energy_above_hull_meV_per_atom": 0, "magnetic_order": "antiferromagnetic"}, "notes_on_the_results": {"notes": ["With 2% less and more volume (steps of 0.02 in ln V), and the shape and atoms relaxed, in the same magnetic order, the pressure changes by +3.55 and −3.10 GPa, which is a bulk modulus of 166 GPa. Each 1% of volume changes a by 0.31%, b by 0.44% and c by 0.25%.", "The integral of the spin density's size, which is 0.67 μB per atom, changes by −7.11% when squeezed and by +7.55% when stretched, so d ln m/d ln V is 3.67."]}, "run_times": {"this_property": ["r²SCAN relaxation in a fixed cell, 6 runs (8 atoms, 924 k-points, spin-polarised): from 16 s (1 step) to 54 s (5 steps) on 16 vCPUs (AMD EPYC), summing to 3.3 min."]}}